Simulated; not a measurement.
{"formula": "SrF2", "space_group": "Fm-3m", "property": "the elastic constants, and the bulk, shear and Young's moduli", "method": {"name": "small strains, starting from the crystal as relaxed in vdW-DF2", "program": "VASP 6.6.1", "run_in": "vdW-DF2", "as_run": ["VASP strained the relaxed crystal, in vdW-DF2."], "in_general": "The cell is strained slightly along each independent direction, its atoms are relaxed, and the elastic constants are read from the stresses, in the ground state's own method and magnetic order. The moduli are Hill's means for a dense polycrystal at 0 K. They say how a perfect crystal gives at first, and nothing of when it yields or breaks. Our DFT code, VASP or ABINIT gives the forces and stresses, and our own scripts fit the constants to them. Outside our DFT code they also relax the atoms, and they correct VASP's stress for its cutoff."}, "notes": ["VASP strained the relaxed crystal, in vdW-DF2."], "values": {"bulk_modulus_in_GPa": 67, "shear_modulus_in_GPa": 31, "Young's_modulus_in_GPa": 81}, "structure": {"cell": {"a": 5.911}, "sites": [["Sr", "4a", 0, 0, 0], ["F", "8c", 0.25, 0.25, 0.25]], "relaxed_in": "vdW-DF2", "starting_structure": "a measured one from the Crystallography Open Database"}, "notes_on_the_results": {"notes": ["Elastic constants in GPa (atoms relaxed under strains of about 1%): C₁₁ = 115, C₁₂ = 42.2, C₄₄ = 28.2.", "A polycrystal, by Hill's mean: bulk modulus 66.5 GPa, shear modulus 31.2 GPa, Young's modulus 81.0 GPa, Poisson's ratio 0.30."]}, "run_times": {"this_calculation": ["The learned potential PET-OMat, finite-difference Hessian to precondition DFT's relaxation, 2 runs (3 atoms): 8 to 9 s each on 4 vCPUs (AMD EPYC).", "VASP, vdW-DF2 relaxation in a fixed cell for the elastic constants, 2 runs (3 atoms, 7×7×7 k-mesh, 3 steps): 71 to 78 s each on 16 vCPUs (AMD EPYC).", "Together these used 41 vCPU-minutes."]}}